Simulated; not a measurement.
{"case": "Cl as an interstitial at the interface of Ge on Si(001)", "method": "The results below are calculated by density functional theory, and not measured. Each follows the name of its functional. The learned potential PET-MAD relaxed 153 starting structures. From its lowest, the roomiest holes, forms found in other regions and displacements of the best, r²SCAN in our DFT code (PAW, 500 eV, Gaussian smearing of 0.1 eV) relaxed 48 to 0.02 eV/Å on a shifted 3×3 k-mesh, and gave the listed sites' values on 7×7. The cell keeps the clean superlattice's size. HSE06, also in our DFT code, ran on the whole cell at r²SCAN's structures. Its value is its difference from r²SCAN on 3×3, added to r²SCAN's. Taking that on 2×2 instead moves the energies and shifts that are given by up to 0.01 eV. Band edges are the bulk crystal's in the same functional, placed in the cell by the potential at its atoms. For the lower density, only each region's lowest site, and any undistorted rival of a distorted one, were relaxed again by r²SCAN in a wider cell, with spin where they had it and values on 4×4. The meshes leave a change of under about 0.03 eV between the densities unresolved. As an exception, a form of much lower energy that had been set aside was also relaxed in the wider cell, without spin. A site has spin only where a moment is given. Nothing has spin–orbit coupling.", "check_against_measurements": "Eight partition energies, of B, P and As between Si or Ge and SiGe and of Be and Zn at junctions on GaAs and InP, were compared with values worked out from measured concentrations, after scaling to the measured alloy where that differed. r²SCAN had the preferred side right in all eight and missed them by 0.05 eV (root mean square), and HSE06 by 0.07 eV, against 0.12 eV for guessing no preference. Arsenic was tested only against Ge, and the values on Si are means over two ordered alloys, of which that with 25% Ge gave P no preference. No measurement tested the segregation energies to the interface itself, the shifts, the offsets, any interstitial, any other dopant or host, or any other sort of junction.", "numerical_checks": "In 13 cases at such junctions, r²SCAN single points in VASP came within 0.02 eV of our DFT code's for one segregation energy each and any shift, and a finer k-mesh moved those by up to 0.02 eV. A longer search found no lower site for that energy. In eight more, with Li, Na, Cu, Br, Tl, Pb, Sc and Cd, r²SCAN in VASP came within 0.03 eV.", "limits": "This is one ordered interface at 0 K, with one dopant atom in each cell. It has no steps, dislocations, vacancies, clusters or second phases, which can dominate a real sample, and nothing tests whether so much of the dopant would dissolve.", "interface": "Calculated figures here are r²SCAN's, unless another method is named. The cell is a coherent (001) superlattice of 27 Å of Si and 29 Å of Ge, in the diamond structure, at r²SCAN's lattice constant of Si (a = 5.444 Å). The Ge is compressed by 4.1% in the plane. In r²SCAN the clean cell has a gap of only 0.17 eV on a k-mesh through Γ, so a small shift of the bands can move charge between the layers. The atoms and the period were relaxed in r²SCAN from the ideal lattice's sites. No intermixed or stepped interface was tried, and there are no dislocations.", "definitions": "The segregation energy is that of the cell with Cl on the lowest site found at the interface, less that with it on the lowest found in one side's interior, both as an interstitial. It is negative where the dopant prefers the interface, which reaches from about 2.7 Å under the boundary to 2.9 Å over it. The boundary is the height at which Si, below, meets Ge. The energies in sites count from that lowest site at the interface. Every cell is neutral and has one dopant, so in an interior too the dopants form a sheet. Its carriers can pass to the other side, 1 to 2 nm away, so that reference isn't a bulk crystal's at a set Fermi level. The shift is the rise that the dopant gives to the bands of Ge against those of Si, from the electrostatic potential at each side's deep atoms, followed along its slope to the boundary. Only one of the cell's two interfaces is doped. An offset is the edge of Ge less that of Si. Cl was also tried in place of Ge or Si, with DFT only where the potential put that near the lowest. Sites that replace different atoms are compared at the chemical potentials that the crystals Si and Ge set.", "warnings": ["Some of these results are doubtful; see the notes after them."], "dopant_density_in_1e14_per_cm2": 1.69, "segregation_energy_eV": {"from the interior of Si": {"r2SCAN": -0.04, "HSE06": -0.03}, "from the interior of Ge": {"r2SCAN": null, "HSE06": null}}, "band_offset_shift_eV": {"r2SCAN": null, "HSE06": null}, "lowest_site_at_the_interface": {"relaxed_in": "r2SCAN", "place": "the interface", "sort": "as an interstitial", "height_over_the_boundary_A": -0.6, "neighbours": "2 Si at 2.17 to 2.19 Å", "largest_move_of_another_atom_A": 0.8}, "partition_energy_eV": {"inside Ge less inside Si": {"r2SCAN": null, "HSE06": null}}, "band_offsets_eV": {"r2SCAN": {"clean": {"valence": 0.81, "conduction": 0.32}}, "HSE06": {"clean": {"valence": 0.87, "conduction": 0.27}}}, "at_a_lower_density_in_r2SCAN": {"dopant_density_in_1e14_per_cm2": 0.84, "segregation_energy_eV": {"from the interior of Si": -0.03, "from the interior of Ge": -0.05}, "band_offset_shift_eV": null, "neighbours_at_the_interface": "2 Si at 2.16 to 2.19 Å"}, "sites": [{"relaxed_in": "r2SCAN", "place": "the interior of Si", "sort": "as an interstitial", "height_over_the_boundary_A": -14.3, "neighbours": "2 Si at 2.17 to 2.18 Å", "largest_move_of_another_atom_A": 0.8, "counts_as_the_interface": false, "energy_eV": {"r2SCAN": 0.04, "HSE06": 0.03}}, {"relaxed_in": "r2SCAN", "place": "the interior of Si", "sort": "as an interstitial", "height_over_the_boundary_A": -13.0, "neighbours": "2 Si at 2.17 to 2.18 Å", "largest_move_of_another_atom_A": 0.8, "counts_as_the_interface": false, "energy_eV": {"r2SCAN": 0.04}}, {"relaxed_in": "r2SCAN", "place": "the interface", "sort": "as an interstitial", "height_over_the_boundary_A": -3.5, "neighbours": "2 Si at 2.17 to 2.19 Å", "largest_move_of_another_atom_A": 0.8, "counts_as_the_interface": true, "energy_eV": {"r2SCAN": 0.07}, "band_offset_shift_eV": {"r2SCAN": null}}, {"relaxed_in": "r2SCAN", "place": "the interface", "sort": "as an interstitial", "height_over_the_boundary_A": -2.1, "neighbours": "2 Si at 2.17 to 2.19 Å", "largest_move_of_another_atom_A": 0.8, "counts_as_the_interface": true, "energy_eV": {"r2SCAN": 0.09}, "band_offset_shift_eV": {"r2SCAN": null}}, {"relaxed_in": "r2SCAN", "place": "the interface", "sort": "as an interstitial", "height_over_the_boundary_A": -2.0, "neighbours": "2 Si at 2.17 to 2.19 Å", "largest_move_of_another_atom_A": 0.8, "counts_as_the_interface": true, "energy_eV": {"r2SCAN": 0.04, "HSE06": 0.03}, "band_offset_shift_eV": {"r2SCAN": null, "HSE06": null}}, {"relaxed_in": "r2SCAN", "place": "the interface", "sort": "as an interstitial", "height_over_the_boundary_A": -0.6, "neighbours": "2 Si at 2.17 to 2.19 Å", "largest_move_of_another_atom_A": 0.8, "counts_as_the_interface": true, "energy_eV": {"r2SCAN": 0.0, "HSE06": 0.0}, "band_offset_shift_eV": {"r2SCAN": null, "HSE06": null}}, {"relaxed_in": "r2SCAN", "place": "the first atomic layer of Ge", "sort": "in place of Ge", "height_over_the_boundary_A": -0.4, "neighbours": "2 Si at 2.33 to 2.34 Å", "replaces_atom": 81, "moved_off_that_site_A": 1.1, "counts_as_the_interface": true, "energy_eV": {"r2SCAN": null, "HSE06": null}, "band_offset_shift_eV": {"r2SCAN": null, "HSE06": null}}, {"relaxed_in": "r2SCAN", "place": "the interior of Ge", "sort": "as an interstitial", "height_over_the_boundary_A": 13.8, "neighbours": "10 Ge at 2.59 to 3.01 Å", "counts_as_the_interface": false, "energy_eV": {"r2SCAN": 0.93, "HSE06": 0.93}}, {"relaxed_in": "r2SCAN", "place": "the interior of Ge", "sort": "in place of Ge", "height_over_the_boundary_A": 15.0, "neighbours": "2 Ge at 2.41 Å", "replaces_atom": 117, "moved_off_that_site_A": 1.2, "counts_as_the_interface": false, "energy_eV": {"r2SCAN": null}}, {"relaxed_in": "r2SCAN", "place": "the interior of Ge", "sort": "as an interstitial", "height_over_the_boundary_A": 15.3, "neighbours": "10 Ge at 2.59 to 3.01 Å", "counts_as_the_interface": false, "energy_eV": {"r2SCAN": 0.93}}], "change_in_an_electrons_potential_energy": {"about": "In r²SCAN, with the dopant on that lowest site: the median over the other atoms in slices of 4 Å, against the deep atoms of Si.", "height_over_the_boundary_A": [-26, -22, -18, -14, -10, -6, -2, 2, 7, 10, 14, 18, 22, 25, 28], "eV": [-0.03, -0.01, 0.01, 0.02, -0.01, -0.12, -0.28, -0.28, -0.21, -0.18, -0.15, -0.12, -0.1, -0.07, -0.05]}, "why_null": ["For r²SCAN's segregation energy from Ge, HSE06's segregation energy from Ge, r²SCAN's partition energy and HSE06's partition energy: the low forms of this sort in the interior of Ge all bond across the cell, and the site that is left lies so far above them that it may not be a lone dopant's lowest.", "For r²SCAN's shift, HSE06's shift, the lower density's shift and a shift in sites: the doped cell has a partly filled band or bent bands, so that the shift depends on where it's read.", "For the values over all sorts of site, which are left out, an energy in sites and a shift in sites: a neighbour of the dopant comes near to bonding with one of its copy's, so that site's energy may be mostly the dense sheet's."], "structures": {"about": "Cartesian positions in Å, both relaxed in r²SCAN. The doped one has the lowest site at the interface, and began from PET-MAD's relaxed structure. Atoms count from 1.", "cell": [[7.6995, 0.0, 0.0], [0.0, 7.6995, 0.0], [0.0, 0.0, 56.3538]], "boundary_z": 27.24, "clean": ["Si -0.001 0.001 0.698", "Si -0.001 3.850 0.698", "Si 3.849 0.000 0.698", "Si 3.849 3.850 0.699", "Si 1.924 0.000 2.054", "Si 1.924 3.850 2.054", "Si 5.774 0.000 2.054", "Si 5.774 3.850 2.054", "Si 1.924 1.925 3.415", "Si 1.924 5.775 3.416", "Si 5.774 1.925 3.415", "Si 5.774 5.775 3.416", "Si -0.001 1.925 4.776", "Si -0.001 5.775 4.776", "Si 3.849 1.925 4.776", "Si 3.849 5.775 4.776", "Si -0.001 0.000 6.136", "Si -0.001 3.850 6.136", "Si 3.849 0.000 6.137", "Si 3.849 3.850 6.136", "Si 1.924 0.000 7.497", "Si 1.924 3.850 7.497", "Si 5.774 0.001 7.497", "Si 5.774 3.850 7.497", "Si 1.924 1.925 8.858", "Si 1.924 5.775 8.857", "Si 5.774 1.926 8.857", "Si 5.774 5.775 8.857", "Si -0.001 1.925 10.218", "Si -0.001 5.775 10.218", "Si 3.849 1.925 10.218", "Si 3.849 5.775 10.218", "Si -0.001 0.000 11.578", "Si -0.001 3.850 11.578", "Si 3.849 0.000 11.578", "Si 3.849 3.850 11.578", "Si 1.924 0.000 12.939", "Si 1.924 3.850 12.939", "Si 5.774 0.000 12.939", "Si 5.774 3.850 12.939", "Si 1.924 1.925 14.299", "Si 1.924 5.775 14.299", "Si 5.774 1.925 14.299", "Si 5.774 5.775 14.299", "Si -0.001 1.925 15.660", "Si -0.001 5.774 15.660", "Si 3.849 1.925 15.660", "Si 3.849 5.775 15.660", "Si -0.001 0.000 17.020", "Si -0.001 3.850 17.020", "Si 3.849 0.000 17.020", "Si 3.849 3.850 17.020", "Si 1.924 0.000 18.381", "Si 1.924 3.850 18.381", "Si 5.774 0.000 18.381", "Si 5.774 3.850 18.381", "Si 1.925 1.925 19.741", "Si 1.924 5.775 19.741", "Si 5.774 1.925 19.741", "Si 5.774 5.775 19.741", "Si 0.000 1.924 21.102", "Si -0.001 5.774 21.102", "Si 3.850 1.924 21.102", "Si 3.849 5.774 21.101", "Si -0.001 -0.001 22.462", "Si -0.001 3.849 22.462", "Si 3.849 -0.001 22.462", "Si 3.849 3.849 22.462", "Si 1.924 -0.001 23.822", "Si 1.924 3.849 23.823", "Si 5.773 0.000 23.822", "Si 5.774 3.849 23.823", "Si 1.924 1.924 25.184", "Si 1.925 5.774 25.184", "Si 5.774 1.924 25.184", "Si 5.774 5.774 25.184", "Si -0.001 1.924 26.540", "Si 0.000 5.774 26.540", "Si 3.849 1.924 26.540", "Si 3.849 5.774 26.540", "Ge -0.002 -0.001 27.943", "Ge -0.001 3.849 27.943", "Ge 3.848 -0.001 27.943", "Ge 3.849 3.849 27.943", "Ge 1.923 0.000 29.405", "Ge 1.924 3.849 29.405", "Ge 5.773 -0.001 29.405", "Ge 5.774 3.850 29.404", "Ge 1.925 1.925 30.861", "Ge 1.925 5.774 30.861", "Ge 5.775 1.925 30.861", "Ge 5.775 5.774 30.861", "Ge 0.000 1.925 32.319", "Ge 0.000 5.775 32.319", "Ge 3.850 1.925 32.318", "Ge 3.850 5.774 32.319", "Ge -0.001 0.000 33.777", "Ge -0.001 3.850 33.777", "Ge 3.849 0.000 33.776", "Ge 3.848 3.849 33.777", "Ge 1.924 0.001 35.235", "Ge 1.924 3.850 35.235", "Ge 5.774 0.000 35.235", "Ge 5.774 3.850 35.235", "Ge 1.925 1.925 36.694", "Ge 1.924 5.775 36.692", "Ge 5.775 1.925 36.693", "Ge 5.774 5.775 36.693", "Ge 0.000 1.924 38.151", "Ge -0.001 5.775 38.151", "Ge 3.850 1.926 38.151", "Ge 3.849 5.775 38.151", "Ge 0.000 0.000 39.610", "Ge -0.001 3.850 39.609", "Ge 3.849 0.001 39.609", "Ge 3.849 3.851 39.609", "Ge 1.925 0.001 41.067", "Ge 1.924 3.851 41.067", "Ge 5.774 0.000 41.067", "Ge 5.774 3.850 41.067", "Ge 1.924 1.926 42.525", "Ge 1.924 5.775 42.525", "Ge 5.774 1.925 42.525", "Ge 5.774 5.774 42.526", "Ge -0.001 1.926 43.983", "Ge -0.001 5.775 43.983", "Ge 3.849 1.925 43.983", "Ge 3.849 5.775 43.983", "Ge 0.000 0.001 45.441", "Ge 0.000 3.850 45.441", "Ge 3.850 0.000 45.441", "Ge 3.850 3.850 45.442", "Ge 1.925 0.000 46.899", "Ge 1.925 3.849 46.899", "Ge 5.775 0.001 46.899", "Ge 5.775 3.851 46.900", "Ge 1.924 1.925 48.357", "Ge 1.924 5.774 48.357", "Ge 5.773 1.926 48.357", "Ge 5.774 5.776 48.357", "Ge -0.001 1.925 49.815", "Ge 0.000 5.775 49.816", "Ge 3.849 1.925 49.816", "Ge 3.849 5.775 49.815", "Ge 0.000 0.001 51.274", "Ge 0.000 3.850 51.273", "Ge 3.850 0.000 51.273", "Ge 3.850 3.851 51.273", "Ge 1.925 0.001 52.732", "Ge 1.925 3.850 52.731", "Ge 5.775 0.000 52.731", "Ge 5.775 3.850 52.731", "Ge 1.924 1.926 54.187", "Ge 1.924 5.775 54.187", "Ge 5.774 1.925 54.187", "Ge 5.774 5.775 54.187", "Ge -0.001 1.925 55.649", "Ge -0.001 5.775 55.649", "Ge 3.849 1.925 55.649", "Ge 3.849 5.775 55.649"], "doped": ["Si -0.003 -0.001 0.683", "Si -0.003 3.849 0.683", "Si 3.847 -0.001 0.683", "Si 3.847 3.849 0.683", "Si 1.924 -0.001 2.033", "Si 1.924 3.849 2.033", "Si 5.774 -0.001 2.032", "Si 5.774 3.849 2.032", "Si 1.931 1.924 3.388", "Si 1.931 5.774 3.389", "Si 5.780 1.924 3.388", "Si 5.780 5.774 3.388", "Si 0.008 1.924 4.742", "Si 0.008 5.774 4.743", "Si 3.857 1.924 4.742", "Si 3.857 5.774 4.743", "Si 0.014 0.000 6.097", "Si 0.014 3.849 6.097", "Si 3.864 0.000 6.097", "Si 3.864 3.849 6.097", "Si 1.941 0.000 7.452", "Si 1.941 3.849 7.452", "Si 5.791 0.000 7.451", "Si 5.791 3.848 7.451", "Si 1.948 1.924 8.807", "Si 1.948 5.774 8.805", "Si 5.798 1.924 8.807", "Si 5.798 5.774 8.804", "Si 0.025 1.924 10.162", "Si 0.025 5.774 10.159", "Si 3.875 1.924 10.162", "Si 3.875 5.774 10.158", "Si 0.032 -0.002 11.515", "Si 0.032 3.851 11.515", "Si 3.882 -0.002 11.514", "Si 3.882 3.851 11.514", "Si 1.960 -0.004 12.869", "Si 1.960 3.852 12.869", "Si 5.808 -0.003 12.869", "Si 5.808 3.852 12.870", "Si 1.969 1.924 14.216", "Si 1.966 5.774 14.230", "Si 5.816 1.924 14.219", "Si 5.815 5.774 14.228", "Si 0.047 1.925 15.566", "Si 0.042 5.774 15.584", "Si 3.893 1.925 15.573", "Si 3.893 5.774 15.586", "Si 0.053 0.009 16.929", "Si 0.053 3.840 16.929", "Si 3.901 0.007 16.935", "Si 3.901 3.843 16.935", "Si 1.976 0.008 18.288", "Si 1.976 3.841 18.288", "Si 5.832 0.014 18.285", "Si 5.832 3.836 18.285", "Si 1.980 1.925 19.659", "Si 1.996 5.774 19.623", "Si 5.829 1.925 19.667", "Si 5.862 5.774 19.606", "Si 0.057 1.925 21.025", "Si 0.076 5.774 20.979", "Si 3.900 1.925 21.030", "Si 3.944 5.774 20.942", "Si 0.073 -0.023 22.362", "Si 0.071 3.873 22.362", "Si 3.933 -0.040 22.343", "Si 3.931 3.889 22.345", "Si 2.006 -0.083 23.698", "Si 2.002 3.937 23.701", "Si 5.847 -0.048 23.719", "Si 5.846 3.897 23.720", "Si 2.585 1.927 24.726", "Si 1.936 5.778 25.189", "Si 6.016 1.924 24.967", "Si 5.791 5.775 25.141", "Si -0.663 1.923 26.988", "Si -0.034 5.775 26.546", "Si 4.245 1.924 26.488", "Si 3.870 5.775 26.520", "Ge -0.212 -0.132 28.131", "Ge -0.208 3.979 28.126", "Ge 3.847 0.007 27.922", "Ge 3.847 3.841 27.920", "Ge 1.867 0.011 29.388", "Ge 1.868 3.834 29.387", "Ge 5.597 -0.091 29.588", "Ge 5.600 3.938 29.583", "Ge 1.856 1.923 30.877", "Ge 1.870 5.772 30.856", "Ge 5.686 1.924 30.918", "Ge 5.610 5.772 31.104", "Ge -0.068 1.924 32.349", "Ge -0.044 5.773 32.367", "Ge 3.760 1.924 32.372", "Ge 3.671 5.772 32.477", "Ge -0.060 0.003 33.819", "Ge -0.061 3.843 33.820", "Ge 3.743 0.027 33.867", "Ge 3.743 3.820 33.868", "Ge 1.830 0.020 35.319", "Ge 1.830 3.828 35.320", "Ge 5.705 -0.001 35.273", "Ge 5.705 3.849 35.274", "Ge 1.836 1.924 36.786", "Ge 1.849 5.774 36.746", "Ge 5.712 1.924 36.734", "Ge 5.707 5.774 36.733", "Ge -0.088 1.924 38.223", "Ge -0.073 5.774 38.199", "Ge 3.790 1.924 38.198", "Ge 3.783 5.774 38.191", "Ge -0.069 -0.007 39.662", "Ge -0.069 3.855 39.662", "Ge 3.792 -0.003 39.650", "Ge 3.792 3.850 39.650", "Ge 1.867 -0.001 41.103", "Ge 1.867 3.849 41.103", "Ge 5.710 -0.006 41.115", "Ge 5.710 3.854 41.114", "Ge 1.873 1.924 42.557", "Ge 1.874 5.774 42.559", "Ge 5.720 1.924 42.561", "Ge 5.718 5.774 42.571", "Ge -0.050 1.924 44.012", "Ge -0.048 5.774 44.014", "Ge 3.798 1.924 44.014", "Ge 3.795 5.774 44.020", "Ge -0.042 0.000 45.467", "Ge -0.042 3.849 45.467", "Ge 3.805 0.001 45.470", "Ge 3.805 3.847 45.470", "Ge 1.883 0.000 46.923", "Ge 1.883 3.848 46.923", "Ge 5.735 0.000 46.920", "Ge 5.735 3.849 46.920", "Ge 1.891 1.924 48.376", "Ge 1.892 5.774 48.374", "Ge 5.742 1.924 48.373", "Ge 5.742 5.774 48.373", "Ge -0.031 1.924 49.828", "Ge -0.031 5.774 49.827", "Ge 3.820 1.924 49.827", "Ge 3.819 5.774 49.827", "Ge -0.023 -0.001 51.280", "Ge -0.023 3.849 51.280", "Ge 3.828 -0.001 51.280", "Ge 3.828 3.849 51.280", "Ge 1.905 -0.001 52.732", "Ge 1.905 3.849 52.732", "Ge 5.754 -0.001 52.733", "Ge 5.754 3.849 52.733", "Ge 1.913 1.924 54.183", "Ge 1.913 5.774 54.183", "Ge 5.762 1.924 54.183", "Ge 5.762 5.774 54.183", "Ge -0.010 1.924 55.639", "Ge -0.010 5.774 55.639", "Ge 3.840 1.924 55.639", "Ge 3.840 5.774 55.639", "Cl 1.497 1.908 26.605"]}, "notes_on_the_results": {"warnings": ["Inside Ge, a form that bonds across the small cell was relaxed by r²SCAN in the wider one, and ended 0.89 eV under the listed site, with 2 Ge at 2.27 to 2.43 Å from Cl. The lower density's values take that. Such a form's energy depends strongly on the density, so they may still be far from a lone dopant's.", "A form of the main sites' sort that r²SCAN puts up to 1.6 eV lower was set aside, in which an atom beside Cl bonds to one beside its copy in the next cell.", "At the interface, Cl may lie lower in place of Ge, though this small cell can't tell, so the main values may not be those of its lowest site.", "At the interface, a form with Cl in place of Si was set aside, in which an atom beside Cl bonds to one beside its copy in the next cell, as only a dense sheet allows. In this cell r²SCAN puts it under the lowest site that is listed there, on the relaxations' k-mesh.", "Inside Si, a form with Cl in place of Si was set aside, in which an atom beside Cl bonds to one beside its copy in the next cell, as only a dense sheet allows. In this cell r²SCAN puts it 0.84 eV under the lowest site that is listed there, on the relaxations' k-mesh.", "Inside Ge, Cl may lie lower in place of Ge, though this small cell can't tell, so the main values may not be those of its lowest site.", "Inside Ge, a form with Cl in place of Ge was set aside, in which an atom beside Cl bonds to one beside its copy in the next cell, as only a dense sheet allows. In this cell r²SCAN puts it under the lowest site that is listed there, on the relaxations' k-mesh."]}, "run_times": ["r²SCAN relaxation in our DFT code, 49 runs (160 to 161 atoms): 106 to 808 s each on 16 vCPUs (AMD EPYC, Intel Xeon).", "search of the dopant's sites with the learned potential PET-MAD (160 atoms): 342 s on 16 vCPUs (Intel Xeon).", "r²SCAN single point in our DFT code, 22 runs (2 to 161 atoms): 4 to 309 s each on 16 vCPUs (AMD EPYC).", "r²SCAN relaxation in our DFT code, 12 runs (160 to 321 atoms): 99 to 1,112 s each on 32 vCPUs (AMD EPYC).", "r²SCAN single point in our DFT code, 3 runs (160 to 321 atoms): 252 to 1,166 s each on 60 vCPUs (Intel Xeon).", "r²SCAN single point in our DFT code, 15 runs (160 to 321 atoms): 180 to 514 s each on 32 vCPUs (AMD EPYC).", "HSE06 single point in our DFT code, 12 runs (160 to 161 atoms): 99 to 341 s each on 32 vCPUs (AMD EPYC).", "HSE06 single point in our DFT code (2 atoms): 8 s on 16 vCPUs (AMD EPYC).", "r²SCAN relaxation in our DFT code (321 atoms): 800 s on 60 vCPUs (Intel Xeon).", "r²SCAN band edges of a bulk crystal in our DFT code, 4 runs (2 atoms): 4 to 6 s each on 16 vCPUs (AMD EPYC).", "HSE06 band edges of a bulk crystal in our DFT code, 2 runs (2 atoms): 6 to 8 s each on 16 vCPUs (AMD EPYC)."]}